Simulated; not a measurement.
{"formula": "CaAu4Zn2Sn", "space_group": "R-3m", "property": "Bader charges", "method": {"name": "r²SCAN, with Bader's analysis of the density", "program": "our DFT code", "known_error": "In our tests on over 100 crystals, our DFT code's and VASP's mean charges of an element differed by 0.01 e in the median, and by about 0.3 e at most, in perchlorates, where our DFT code's match a calculation with all the electrons."}, "notes": ["Sites are numbered by element in the order of the structure's list, and are given only where an element's atoms differ by 0.05 e or more.", "A Bader charge is not an oxidation state: in a salt it's usually smaller, and in an alloy it also counts how the atoms share the space.", "Our own script averages the atoms' charges, and gives any maximum of the density on a bond between two like atoms of a non-metal or metalloid to those atoms.", "Electrons between the atoms, as in an electride, count as an atom's unless the density has a maximum there.", "The values leave out spin–orbit coupling."], "values": {"mean_charges_e": {"Ca": 1.47, "Au": -0.78, "Zn": 0.48, "Sn": 0.69}, "charges_of_unlike_sites_e": {"Au1": -0.62, "Au2": -0.94}, "mean_basin_volumes_Å3": {"Ca": 13.8, "Au": 24.9, "Zn": 14.2, "Sn": 20.6}}, "structure": {"cell": {"a": 4.368, "c": 29.508}, "sites": [["Ca", "3a", 0, 0, 0], ["Au", "6c", 0, 0, 0.1158], ["Au", "6c", 0, 0, 0.3953], ["Zn", "6c", 0, 0, 0.2554], ["Sn", "3b", 0, 0, 0.5]], "relaxed_in": "r²SCAN", "starting_structure": "a calculated one from the Alexandria database"}, "ground_state": {"method": "r²SCAN", "program": "our DFT code", "energy_above_hull_meV_per_atom": 93, "magnetic_order": "none"}, "run_times": {"this_property": ["Our DFT code, r²SCAN single point with Bader charges (8 atoms, 722 k-points): 30 s on 4 vCPUs (AMD EPYC)."]}}